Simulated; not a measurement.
{"step": "Mo(C6H6)2* → Mo(C6H6)* + C6H6*", "covered_by": "C6H6*, 3 in the cell, or 1.7 a nm²", "abbreviations": {"C6H6": "benzene, C6H6"}, "face": "Mo(110)", "about": "Part of a network of reactions for the thermal atomic layer deposition of Mo on itself. The slab was cut from the crystal at rev-vdW-DF2's lattice (a = 3.149 Å), and is 6.7 Å thick, with its lowest 50% of atoms held. In rev-vdW-DF2's tests of this slab with Cl, CO and an adatom, a finer k-mesh than the energies' moved an energy of adsorption by up to 0.03 eV (1.5%), a wider cell (where the site was the same) by 0.02 eV (0.8%), and more held layers by 0.02 eV (0.9%), where the percentages are of those energies' mean size. ", "method": "Plane-wave PAW DFT in our DFT code. rev-vdW-DF2 made the structures and vibrations, from starts that learned potentials proposed, and r²SCAN+rVV10, optB88-vdW and RPBE are single points on those structures. optB88-vdW is close kin to rev-vdW-DF2, so their agreement shows little. RPBE has no dispersion, so it binds large fragments too weakly, to the slab and to each other. A star marks what is adsorbed. Energies are electronic, with no zero-point energy unless they say so. PET-MAD ran with D3 dispersion. The slab is Mo100, with its lowest 50 atoms held, in a cell of 1.75 nm² by 27.5 Å, with a dipole correction. Its k-mesh is 2×2 shifted for structures and 3×3 for energies, which are extrapolated from a Gaussian smearing of 0.2 eV. Each energy had a search for lower electronic states. rev-vdW-DF2's also tested for a magnet, and the other methods have spin only where it found one. In a bond or a structure the slab's atoms are marked (s) and the layer's (l), and z is from the slab's highest atom under the layer alone. Atoms count as bonded within 1.22 times the sum of their covalent radii plus 0.1 Å, and hollows of different stacking aren't told apart. Wavenumbers are with the slab held still, so by the reduced mass the stretch of a bond to one of its atoms is too low, by up to about half where that atom is much the lighter. The layer is held still too, so the stretch of a heavy atom's bond to one of its light atoms can be several times too low. The layer's copies are spectators, and whatever the equation names is added to them. Every structure has that same count, which stay whole on the slab but are arranged anew, and its energy is taken against the layer alone, as its own search arranged it, which needn't be the lowest way. What is added can squeeze the spectators into the rest of a small cell, which can cost more than on a wide face at this coverage. Only a metal atom that is added, bare or in a complex, may bond to spectators, and not if one of its ligands is their like. Any other bond to one counts as another species, and so as another step. Whether such a layer would form, or last at a process's temperature, isn't tested here. Each reactant and product is at its lowest found, in a cell of its own with the whole layer. But Mo(C6H6)2* was sought by landing the free molecule, so a lower form may lie behind a barrier. A path may pass through such a form, and the values still count from the given one.", "the_layer_alone_in_rev-vdW-DF2": {"copies_by_their_bonds": {"C to 1 Mo (×3); C to 2 Mo (×2); C to 3 Mo": 3}}, "search": "The learned potential PET-MAD began 64 scans, and refined the lowest. DFT tried 4 of its lowest paths, and a lower one may exist. Moves between sites, of the spectators too, are taken to be faster than the step.", "known_errors": ["Against 15 barriers of small molecules on Ru, Rh, Ir and NiAl, derived from measurements (three are those of functionals that match molecular beams, one of them RPBE), the mean absolute error was 0.41 eV (46% of the mean size) in rev-vdW-DF2, 0.50 (55%) in r²SCAN+rVV10, 0.35 (39%) in optB88-vdW and 0.16 (18%) in RPBE. On average rev-vdW-DF2 put the 7 from the gas 0.56 eV (77%) too low, the 5 splittings on the surface 0.29 eV (31%) too low and the 3 recombinations 0.28 eV (22%) too high. In rev-vdW-DF2, 29 differences between them of over 0.2 eV (0.87 on average) were 58% off, and 86% had the right sign. So rev-vdW-DF2 missed our pass mark (0.2 eV and 25%, with differences under 50% off and 85% right in sign). RPBE met it. Trends between faces are barely tested. No measured case had a halogen, a precursor or a large ligand, or was on Mo or a silicide.", "In all 26 whole reactions that were checked against tabulated enthalpies (of metal halides, carbonyls and RuO₄), all four methods put the way from the gaseous precursor to the film too far uphill, by a mean 1.6 to 1.9 eV a molecule (47% to 57% of the mean size). Their spread doesn't show this error, and how it's shared among the steps is unknown.", "That check is of clean faces. Among spectators only two values were checked, water's binding among O on Ru and CO's barrier to burning among O on Rh (with 0.44 of a layer, against the measured 0.5), and the mean absolute error was 0.18 eV (20% of the mean size) in rev-vdW-DF2, 0.33 (37%) in r²SCAN+rVV10, 0.18 (21%) in optB88-vdW and 0.27 (30%) in RPBE. These are too few for a pass.", "A lower arrangement may exist. A fragment that is no step's reactant has seldom had such a start.", "Of 161 random states and tops on covered faces, a search twice as long from another seed found one lower by over 0.1 eV for 29 (18%), by 1.12 eV at most, and only a higher one for 25. It found one for 1 of the 2 that had none.", "In 14 random cases with no spin in the narrower cells, VASP's r²SCAN+rVV10 gave the saddles' heights over their two ends within 0.008 eV of this program's on average (1.0% of their mean size), and 0.04 eV at worst."], "outcome": "The top is a saddle that was converged on DFT's forces, with a negative curvature along its mode. DFT relaxations from its two sides gave the structures before and after it. Those could stop at 0.05 eV/Å, so either may be a shelf and no true minimum. It's the highest point of a path of several stages, not all of which DFT followed.", "top_above_the_free_molecule_eV": {"covered": {"rev-vdW-DF2": -2.04, "r²SCAN+rVV10": -2.39, "optB88-vdW": -1.95, "RPBE": 1.26, "range": "3.65 eV, 191% of their mean size (0.44 eV without RPBE)", "signs": "differ, but only by RPBE's"}}, "in_rev-vdW-DF2": {"apart": {}, "along_the_path": {"before": {"eV_against_the_top_on_the_structures_mesh": -0.53, "parting_Mo1–C10_Å": 2.33, "bonded": "Mo to 4 Mo; C to 1 Mo (×4); C to 3 Mo (×2)"}, "top": {"eV_against_the_top_on_the_structures_mesh": 0.0, "parting_Mo1–C10_Å": 3.12, "bonded": "Mo to 4 Mo; C to 1 Mo (×4); C to 2 Mo (×2)"}, "after": {"eV_against_the_top_on_the_structures_mesh": -0.33, "parting_Mo1–C10_Å": 3.84, "bonded": "Mo to 3 Mo; C to 1 Mo (×3); C to 2 Mo (×2); C to 3 Mo"}}, "at_the_top": {"bonds_to_the_slab_Å": {"Mo1–Mo(s)": [2.4, 2.92, 3.07, 3.33], "C2–Mo(s)": [2.19], "C4–Mo(s)": [2.4], "C6–Mo(s)": [2.19], "C8–Mo(s)": [2.56, 2.56], "C10–Mo(s)": [2.27], "C12–Mo(s)": [2.42, 2.45]}, "own_bonds_Å": {"C2–C4": 1.45, "C4–C6": 1.47, "C6–C8": 1.43, "C8–C10": 1.44, "C2–C12": 1.44, "C10–C12": 1.46, "Mo1–C14": 2.38, "Mo1–C16": 2.38, "C14–C16": 1.42, "Mo1–C18": 2.45, "C16–C18": 1.42, "Mo1–C20": 2.51, "C18–C20": 1.41, "Mo1–C22": 2.4, "C20–C22": 1.41, "Mo1–C24": 2.35, "C14–C24": 1.41, "C22–C24": 1.43}, "bader_charge_e": -1.06, "bader_charges_e": {"Mo1": 0.51, "C2": -0.18, "C4": -0.23, "C6": -0.19, "C8": -0.18, "C10": -0.2, "C12": -0.25, "C14": -0.12, "C16": -0.13, "C18": -0.11, "C20": -0.08, "C22": -0.13, "C24": -0.12}, "work_function_eV": {"the_layer_alone": 3.73, "with_it": 3.58}, "wavenumbers_cm-1": "37i 53 81 104 124 140 163 174 189 196 246 254 257 269 307 340 373 443 492 526 544 576 581 584 589 659 671 711 734 790 794 807 827 846 849 880 881 907 916 955 967 983 995 998 1000 1082 1088 1117 1128 1130 1133 1259 1313 1315 1332 1337 1361 1380 1392 1422 1426 1465 1475 2876 2903 3085 3086 3089 3090 3115 3119 3124 3137 3144 3152", "to_the_nearest_spectators_Å": ["H3–H(l) 1.84", "H25–H(l) 1.89", "Mo1–H(l) 3.03"]}}, "notes": ["In rev-vdW-DF2 the minimum just before the top lies 1.07 eV below the lowest state that the reactant's own search found, so no energy or rate is taken from that state.", "The clean face's top is no saddle.", "The two faces' tops are bound in unlike ways, so their difference includes a change of path."], "run_times": ["a search for a fragment's layers with the learned potential PET-MAD (172 atoms): 2,164 s on 16 vCPUs (Intel Xeon).", "anneals by molecular dynamics, and relaxations with a learned potential, and not DFT (136 atoms): 90 s on one shared H100.", "relaxations with a learned potential, and not DFT (136 atoms): 2 s on one shared H100.", "rev-vdW-DF2 relaxation of a slab in our DFT code, 4 runs (136 atoms): 226 to 452 s each on 16 vCPUs (AMD EPYC).", "rev-vdW-DF2 single point on a slab in our DFT code, with a search for lower electronic states, 2 runs (136 atoms): 85 to 576 s each on 16 vCPUs (AMD EPYC).", "a search for a fragment's poses with the learned potential PET-MAD (125 atoms): 539 s on 16 vCPUs (AMD EPYC).", "a search for a step's saddles with the learned potential PET-MAD, 2 runs (125 to 161 atoms): 6,172 to 9,334 s each on 16 vCPUs (AMD EPYC, Intel Xeon).", "a search for a fragment's poses among spectators with the learned potential PET-MAD (161 atoms): 504 s on 16 vCPUs (AMD EPYC).", "rev-vdW-DF2 search for a saddle and its ends in our DFT code, with the learned potential PET-MAD choosing the steps (161 atoms): 8,645 s on 16 vCPUs (AMD EPYC).", "a run of our DFT code that needed more memory, 2 runs (136 to 161 atoms): 411 to 468 s each on 16 vCPUs (Intel Xeon).", "rev-vdW-DF2 single point on a slab in our DFT code, with a search for lower electronic states, 2 runs (136 to 161 atoms): 537 to 635 s each on 32 vCPUs (Intel Xeon).", "r²SCAN+rVV10 single point on a slab in our DFT code, with a search for lower electronic states, 2 runs (136 to 161 atoms): 1,478 to 1,488 s each on 16 vCPUs (Intel Xeon).", "optB88-vdW single point on a slab in our DFT code, with a search for lower electronic states, 2 runs (136 to 161 atoms): 184 to 217 s each on 16 vCPUs (AMD EPYC, Intel Xeon).", "RPBE single point on a slab in our DFT code, with a search for lower electronic states, 2 runs (136 to 161 atoms): 106 to 107 s each on 16 vCPUs (AMD EPYC).", "rev-vdW-DF2 force constants of an adsorbate by finite differences in our DFT code, 5 runs (161 atoms): 1,247 to 1,917 s each on 16 vCPUs (AMD EPYC, Intel Xeon)."]}